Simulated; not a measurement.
{"formula": "Ba2As", "space_group": "I4/mmm", "property": "phonon spectrum", "method": {"name": "harmonic phonons by finite displacements in r²SCAN+rVV10", "program": "The DFT code for the forces and phonopy 4.13 for the interpolation, with our own scripts for the force constants and sums", "known_error": "Our tests against measurement had no spectrum whose electrons changed their state."}, "notes": ["Wavevectors q are in the reciprocal axes of the conventional cell."], "caution": "Some of these results are doubtful; see the notes after them.", "structure": {"cell": {"a": 4.972, "c": 17.961}, "sites": [["Ba", "4c", 0, 0.5, 0], ["Ba", "4e", 0, 0, 0.1839], ["As", "4e", 0, 0, 0.3673]], "relaxed_in": "r²SCAN+rVV10", "starting_structure": "a calculated one from the Materials Project"}, "values": {"has_imaginary_modes": null, "highest_frequency_cm-1": null, "mean_frequency_cm-1": null, "zero_point_energy_meV_per_atom": null, "vibrational_entropy_J_per_K_mol_atoms": null, "isochoric_heat_capacity_J_per_K_mol_atoms": null}, "ground_state": {"method": "r²SCAN+rVV10", "program": "dft", "energy_above_hull_meV_per_atom": 65, "magnetic_order": "ferromagnetic", "kind_of_order_is_decided_in_this_method": false}, "notes_on_the_results": {"notes": ["Those differ slightly, which adds to the error of any difference between the runs, and can by itself fail a check.", "The spectrum isn't settled, since shifts of the atoms by about 0.003 Å changed the energy or the moments by more than harmonic forces allow.", "So the following numbers, which the forces give all the same, don't count as values. They may be far off, and show neither that the crystal is stable nor that it would distort. They were found by frozen waves at 10 distinct wavevectors, interpolated by phonopy from a superlattice that is at least 14 Å across. The lowest mode is 49i cm⁻¹ at q = (1/4, 1/4, 1).", "At Γ the optical modes are at 22, 26, 44 (×2), 58 (×2), 80 (×2), 87 (×2), 95 (×2), 107, 123 and 124 cm⁻¹. The whole spectrum's top is 153 cm⁻¹.", "On the zone's boundary, where a wave doubles the cell, the lowest mode at each point is 21 cm⁻¹ at q = (1/2, 1/2, 0), 24 cm⁻¹ at q = (0, 0, 1) and 31 cm⁻¹ at q = (1/2, 0, 1/2).", "With every imaginary mode, which is 0.9% of all, taken as a real one of the same size, the sums over the zone give a mean frequency of 77 cm⁻¹, a zero-point energy of 14.4 meV per atom, and at 298 K an entropy of 52.3 and a heat capacity of 24.6 J/(K·mol of atoms).", "The remaining notes are on the crystal's structure and ground state.", "The magnetic order is undecided, since the lowest states are too close to rank with confidence. DFT often gives a metal weak moments that the real one lacks, so this one's may not be real."]}, "run_times": {"this_property": ["r²SCAN+rVV10 single point, 38 runs (spin-polarised): from 18 s (6 atoms, 512 k-points) to 58 min (24 atoms, 128 k-points) on 16 vCPUs, summing to 8.8 h.", "r²SCAN+rVV10 single point, with its SCF unconverged, 4 runs (24 atoms, 128 k-points, spin-polarised): 79 min to 2.9 h each on 16 vCPUs (AMD EPYC), summing to 8.4 h.", "r²SCAN+rVV10 single point, 2 runs (24 atoms, 128 k-points, spin-polarised): 36 to 42 min each on 32 vCPUs (Intel Xeon).", "phonopy, phonon spectrum and thermal properties from given force constants (6 atoms): 2 s on 4 vCPUs (AMD EPYC).", "Together these used 318 vCPU-hours."]}}